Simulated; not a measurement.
{"formula": "KTl2PO4", "space_group": "Pmn2_1", "property": "effective masses", "method": {"name": "r²SCAN+rVV10 without spin–orbit coupling or phonons, as the bare bands' conductivity masses, averaged over each edge's carriers at 300 K", "program": "The DFT code and BoltzTraP2 26.3.1", "known_error": "In our tests against HSE06 with spin–orbit coupling, r²SCAN's mean masses were 8% off for the electrons of 12 semiconductors and 13% off for the holes of nine, which were mostly too light."}, "notes": ["The layers lie in the ac plane.", "A carrier's mass is the harmonic mean over directions.", "The distance to the next band is the least at one k-point, among the states within 0.1 eV of the edge.", "Spin–orbit coupling on its heavy atoms can change the masses markedly.", "Coordinates of k are in the reciprocal axes of the conventional cell.", "The remaining notes are on the crystal's structure and ground state.", "The gap in r²SCAN+rVV10 is typically 20 to 30% too narrow, by our tests."], "structure": {"cell": {"a": 7.606, "b": 7.102, "c": 5.556}, "sites": [["K", "2a", 0, 0.1389, 0], ["Tl", "4b", 0.2354, 0.6625, 0.0034], ["P", "2a", 0, 0.9068, 0.5127], ["O", "2a", 0, 0.1282, 0.5005], ["O", "2a", 0, 0.829, 0.2525], ["O", "4b", 0.1672, 0.8469, 0.6483]], "relaxed_in": "r²SCAN+rVV10", "starting_structure": "a calculated one from the Alexandria database"}, "values": {"electron_mass_mₑ": 0.52, "electron_masses_by_direction_mₑ": {"along a": 0.28, "along b": 0.82, "along c": 1.1}, "electron_mass_within_layers_mₑ": 0.44, "electron_density_of_states_mass_mₑ": 0.62, "effective_density_of_conduction_states_at_300_K_per_cm3": 1.2e+19, "conduction_bottom_at": "Γ", "distance_to_the_next_conduction_band_eV": 1.27, "hole_mass_mₑ": 0.68, "hole_masses_by_direction_mₑ": {"along c": 0.46, "along a": 0.54, "along b": 2.5}, "hole_mass_within_layers_mₑ": 0.5, "hole_density_of_states_mass_mₑ": 0.83, "effective_density_of_valence_states_at_300_K_per_cm3": 1.9e+19, "valence_top_at": "zone-boundary point k = (0, 0.5, 0)", "distance_to_the_next_valence_band_eV": 1.07}, "ground_state": {"method": "r²SCAN+rVV10", "program": "dft", "energy_above_hull_meV_per_atom": 56, "magnetic_order": "none"}, "run_times": {"this_property": ["r²SCAN+rVV10 single point with band energies, 6 runs (16 atoms, 36 k-points): from 11 s (bands at 42 k-points) to 42 s (bands at 320 k-points) on 16 vCPUs, summing to 2.4 min.", "BoltzTraP2, band interpolation and Boltzmann transport (16 atoms, 2 bands, 375 irreducible k-points): 12 s on 4 vCPUs (AMD EPYC).", "Together these used 39 vCPU-minutes."]}}